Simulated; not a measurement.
{"formula": "GaSb", "space_group": "P4_2/mnm", "property": "dielectric response", "method": {"name": "r²SCAN perturbation theory for the field, and r²SCAN+rVV10 finite displacements for the vibrations, at 0 K", "program": "dft", "known_error": "In our tests against measurements, in r²SCAN, electronic permittivities of main-group and closed-shell compounds were typically 4% too high (65 crystals), and static ones under 20 were 4% off (85, mostly measured at room temperature)."}, "notes": ["In our tests on crystals that have gaps under 1.5 eV and no Pb or Bi, the electronic permittivity was up to 40% off.", "The indices and the reflectance, at normal incidence, hold well below the gap and above the vibrations, and the polarisability is by Clausius and Mossotti's relation. A single permittivity is a mean over directions, and the single index and the reflectance follow from the mean electronic permittivity. The principal indices are listed lowest first, and the birefringence is their spread.", "Tensors have x along a and y in the plane of a and b, and a Born tensor is that of the atom at its site's listed position, with a row for each direction of the field.", "The listed frequencies are harmonic, at Γ and transverse, with each degenerate set given once, and a negative one is imaginary. Stability away from Γ wasn't calculated.", "The remaining notes are on the crystal's structure and ground state.", "With spin–orbit coupling a gap in r²SCAN+rVV10 is usually too narrow, so it needn't be nearer the real one than the gap without."], "caution": "Some of these results are doubtful; see the notes after them.", "structure": {"cell": {"a": 7.459, "c": 4.32}, "sites": [["Ga", "4f", 0.1751, 0.1751, 0], ["Sb", "4g", 0.1829, 0.8171, 0]], "relaxed_in": "r²SCAN+rVV10", "starting_structure": "a calculated one from the Alexandria database"}, "values": {"static_permittivity": 14.5, "electronic_permittivity": 13.5, "ionic_permittivity": 1.04, "refractive_index": 3.67, "principal_refractive_indices": [3.554, 3.733, 3.733], "birefringence": 0.179, "reflectance_below_the_gap": 0.327, "electronic_polarisability_Å3_per_formula_unit": 11.6, "static_permittivity_tensor": [[15.1, 0, 0], [0, 15.1, 0], [0, 0, 13.4]], "electronic_permittivity_tensor": [[13.9, 0, 0], [0, 13.9, 0], [0, 0, 12.6]], "born_charges_e": [{"site": "Ga", "mean": 1.64, "tensor": [[1.7, 0.57, 0], [0.57, 1.7, 0], [0, 0, 1.51]]}, {"site": "Sb", "mean": -1.64, "tensor": [[-1.7, 0.16, 0], [0.16, -1.7, 0], [0, 0, -1.51]]}], "infrared_active_frequencies_cm-1": [128, 189, 223, 236], "permittivity_that_each_adds": [0.02, 0.0, 0.76, 0.25], "other_optical_frequencies_cm-1": [-13, 38, 58, 70, 86, 168, 182, 183, 209, 213, 222, 239], "highest_polar_longitudinal_frequency_cm-1": 243}, "measured": ["Measured on GaSb (cubic, F-43m): electronic permittivity 14.4.", "Measured on GaSb (F-43m): electronic permittivity 14.4 (optical dielectric constant).", "Measured on GaSb (zinc blende, F-43m): highest zone-centre phonon 225.6 cm⁻¹ (Raman scattering).", "Measured on GaSb (F-43m): highest zone-centre phonon 226 cm⁻¹ (by Raman scattering, on a bulk sample).", "Measured on GaSb (F-43m): refractive index 3.92 (at band gap photon energy).", "Measured on GaSb (zincblende, F-43m): refractive index 3.82 (298 K).", "Measured on GaSb (zincblende, F-43m): static permittivity 15.7 (298 K).", "Measured on GaSb (F-43m): static permittivity 15.69.", "Measured on GaSb (sphalerite, F-43m): zone-centre LO phonon 233 cm⁻¹ (298 K).", "Measured on GaSb (F-43m): zone-centre LO phonon 233 cm⁻¹ (Raman).", "Measured on GaSb (phase not stated): zone-centre LO phonon 7.204 THz (4 K, at helium temperature, infrared reflection)."], "ground_state": {"method": "r²SCAN+rVV10", "program": "dft", "energy_above_hull_meV_per_atom": 92, "magnetic_order": "none"}, "notes_on_the_results": {"notes": ["The least direct gap is only 0.56 eV in r²SCAN+rVV10, whose gaps are usually too narrow, so the electronic permittivity and the figures that grow with it may be too large. In our tests r²SCAN's ε∞ was 7% above measurement in GaAs, but 29% in Cu₂O, whose band edge has d states.", "Of the 1.04 that the ions add to the mean permittivity, 0.76 comes from the vibration at 223 cm⁻¹ (kinetic energy 67% Ga and 33% Sb) and 0.25 from that at 236 cm⁻¹ (64% Ga and 36% Sb).", "The lowest optical vibration's kinetic energy is 65% Sb and 35% Ga, and the highest one's 61% Ga and 39% Sb.", "The lowest frequency is too near zero to tell whether the crystal would distort, since for such a vibration a real one under 20 cm⁻¹ can't be told from an imaginary one.", "Spin–orbit coupling more than halves the gap in r²SCAN+rVV10, so these values, which leave it out, may be far off.", "The structure's symmetry forbids piezoelectricity.", "The remaining notes are on the crystal's structure and ground state.", "The crystal lies 92 meV per atom above another structure of this formula, one from the Materials Project in space group F-43m.", "In r²SCAN+rVV10, a gap as narrow as this crystal's is often half the real one, or less."]}, "run_times": {"this_property": ["r²SCAN+rVV10 finite-difference Γ-point phonons with their ground state (8 atoms, 160 k-points): 50 s on 16 vCPUs (Intel Xeon).", "r²SCAN DFPT permittivity and Born charges with their ground state (8 atoms, 160 k-points, further k-points of its own for the field's response): 37 s on 16 vCPUs (AMD EPYC).", "Together these used 23 vCPU-minutes."]}}